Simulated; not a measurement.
{"formula": "GaAlAs2", "space_group": "I-42d", "property": "point defect", "of": {"defect": "V on Ga's site"}, "method": {"name": "r²SCAN supercell at one k-point, searched from several starting structures in PBEsol, corrected for its size, and set against HSE06's band edges", "program": "VASP 6.6.1, with our DFT code for the band edges and the permittivity, and pydefect 0.10.1 for the correction", "known_error": "Twenty-nine levels of Ti to Cu, nearly all in tetrahedral semiconductors, were 0.2 eV from measured ones on average, but both in gaps of over 3.5 eV were 0.8 too high; formation energies were 0.5 eV off for Schottky and Frenkel pairs, nearly all in halides, and a like calculation of neutral oxygen vacancies was 0.8 eV off."}, "notes": ["Where V has a partly filled d or f shell, its levels are less sure, since r²SCAN misplaces such a shell.", "Only the nearest neighbours are listed, so longer bonds may be left out.", "The remaining notes are on the crystal's structure and ground state.", "The gap in r²SCAN is typically 20 to 30% too narrow, by our tests."], "caution": "Some of these results are doubtful; see the notes after them.", "values": {"host_band_gap_eV": 2.08, "stable_charges": [0, -1], "transition_levels": [{"charges": "0/-1", "above_valence_band_eV": 1.67, "below_conduction_band_eV": 0.41}], "formation_energy_with_fermi_level_at_valence_band_top_eV": {"+2": 1.74, "+1": 1.31, "0": 1.22, "-1": 2.88, "-2": 5.13}, "formation_energy_with_fermi_level_in_mid_gap_eV": 1.22, "growth_for_these_energies": {"favours_the_defect": "most", "chemical_potentials_from_elements_at_0_K_eV": {"V": -1.32, "Ga": -0.91}, "in_equilibrium_with": ["solid GaAs from the Materials Project", "solid VAs from the Materials Project"]}, "unpaired_electrons": {"0": 2, "-1": 3}, "capture_of_a_carrier": {"charge_before": -1, "captures": "hole", "zero_phonon_line_eV": 1.67, "relaxation_energy_eV": 0.12, "mean_phonon_energy_meV": 28, "huang_rhys_factor": 4.1, "classical_barrier_to_nonradiative_capture_eV": 5.22, "emission_peak_if_radiative_eV": 1.55, "emission_width_at_300_K_eV": 0.19}}, "structure": {"cell": {"a": 5.672, "c": 11.349}, "sites": [["Ga", "4a", 0, 0, 0], ["Al", "4b", 0, 0, 0.5], ["As", "8d", 0.2501, 0.25, 0.125]], "relaxed_in": "r²SCAN", "starting_structure": "a calculated one from the Alexandria database"}, "ground_state": {"method": "r²SCAN", "program": "our DFT code", "energy_above_hull_meV_per_atom": 4, "magnetic_order": "none"}, "notes_on_the_results": {"notes": ["Charges from +2 to −2 were calculated, in a supercell of 48 atoms whose images lie 10.6 Å apart. There, at one mean-value k-point, away from Γ, VASP relaxed 25 defect structures with PBEsol, and then, with r²SCAN, the best at each charge that the defect held. A relaxation stops, often at its first step in the second functional, once it is predicted to gain under 4 meV more in the first or 8 meV in the second, and that gain is counted. One that runs out of steps may have up to 50 meV left. The size correction (after Kumagai and Oba) uses a static permittivity of 11.7.", "Aligned by the mean electrostatic potential, HSE06's valence-band top lies 0.20 eV below r²SCAN's, and its conduction-band bottom 0.09 eV above r²SCAN's, whose gap is 1.79 eV with the supercell's settings. Unless it is said below, a deep level stays put while those edges move, so its depth changes by that edge's shift.", "No positive state was found to be stable in the gap (though the crossing (+1/0) lies only 0.10 eV inside the valence band).", "At a charge of 0, with two unpaired electrons and 88% of the atoms' spin on one V, it has 4 As at 2.48 Å, where Ga had 4 As at 2.46 Å. At a charge of −1, with three unpaired electrons and 89% of the atoms' spin on one V, it has 4 As at 2.50 Å, where Ga had 4 As at 2.46 Å.", "These energies put the crystal 4 meV per atom above its competing phases of other formulas, which is within the functional's error, so it is taken as level with them, which narrows the chemical potentials' range or fixes them.", "At a charge of −1 the defect can capture a hole from the valence-band top, which frees 1.67 eV. The atoms then move, by 1.9 amu^½ Å in mass-weighted distance, and give 0.12 eV to phonons, so the emission peaks at 1.55 eV. Of that relaxation, 0.04 eV is the correction for the cell's size, mostly for the ions' polarisation beyond it. The motion and its forces are only those within the cell. By the forces that set off that motion, the phonons' mean energy is 28 meV, and so the Huang–Rhys factor is 4.1. That makes the band 0.13 eV wide at half its height in the cold, and 0.19 eV at 300 K. The two states' parabolas cross 5.2 eV up, which is the classical barrier to capture without light. Any error in HSE06's gap passes into these energies. Stiff modes rule the phonons' mean energy, so the Huang–Rhys factor is a lower bound. This isn't the light of a transition within V's own d or f shells, which wasn't calculated. In our tests in GaN, this method's emission peaks were 0.15 to 0.9 eV too low.", "Another form of this crystal is 1 meV per atom lower, so this one may be unstable to a distortion that this supercell can't hold."]}, "run_times": {"this_property": ["Our DFT code, r²SCAN single point (8 atoms, 75 k-points): 6 s on 4 vCPUs (AMD EPYC).", "Our DFT code, HSE06 single point with band energies (8 atoms, 75 k-points, bands at 3 k-points): 44 s on 16 vCPUs (AMD EPYC).", "Our DFT code, r²SCAN single point with band energies (8 atoms, 5×5×5 k-mesh, bands at 4 k-points): 7 s on 4 vCPUs (AMD EPYC).", "Our DFT code, r²SCAN DFPT Γ-point phonons, permittivity and Born charges with their ground state (8 atoms, 75 k-points, 7×7×7 k-mesh for the density and further k-points of its own for the field's response): 45 s on 16 vCPUs (AMD EPYC).", "pydefect, finite-size charge corrections, 24 runs: 1 to 3 s each on 4 vCPUs (AMD EPYC), summing to 53 s.", "Its runs, timed or not, include those on the perfect crystal, and any on an element, but not those behind its hull of competing phases."]}}